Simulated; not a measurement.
{"formula": "K4BeAs2", "space_group": "R-3m", "property": "infrared spectrum", "method": {"name": "r²SCAN+rVV10, from the harmonic vibrations at Γ and the Born charges, with the response to a field in r²SCAN", "program": "dft", "known_error": "In our tests of r²SCAN on 200 measured infrared and Raman lines of 41 crystals, half of the frequencies were within 1.6% and nine in ten within 7%, soft ones worst, but no intensity was compared with a measurement."}, "notes": ["By symmetry, the optical modes are 3A1g + 3Eg, seen in Raman spectra alone; and 3A2u + 3Eu, seen in infrared spectra alone.", "Only a few kinds of bond are examined in naming a mode's motion, so it may also stretch others.", "The lines are at their harmonic, transverse frequencies. Stability away from Γ wasn't calculated. Intensities are areas, averaged over directions and for a mole of the formula as it's written. A relative one has the largest as 100, and is null where symmetry forbids the line. Brackets give the direction of the field that is absorbed. Only the main shares of the kinetic energy are given.", "The remaining notes are on the crystal's structure and ground state.", "The gap in r²SCAN+rVV10 is typically 20 to 30% too narrow, by our tests."], "structure": {"cell": {"a": 5.631, "c": 25.733}, "sites": [["K", "6c", 0, 0, 0.2085], ["K", "6c", 0, 0, 0.3756], ["Be", "3a", 0, 0, 0], ["As", "6c", 0, 0, 0.0803]], "relaxed_in": "r²SCAN+rVV10", "starting_structure": "a measured one from the Crystallography Open Database"}, "values": {"infrared_active_lines": 6, "strongest_line_cm-1": 796, "its_intensity_km_per_mol": 506, "total_intensity_km_per_mol": 1132, "highest_polar_longitudinal_frequency_cm-1": 810, "lines": [{"frequency_cm-1": 40, "symmetry": "Eg", "relative_intensity": null, "raman_active": true, "kinetic_energy": "As 69%, K 31%", "motion": "turns BeAs₂ groups"}, {"frequency_cm-1": 73, "symmetry": "A2u (∥ c)", "relative_intensity": 16, "raman_active": false, "kinetic_energy": "K 68%, As 30%"}, {"frequency_cm-1": 76, "symmetry": "A1g", "relative_intensity": null, "raman_active": true, "kinetic_energy": "K 99%"}, {"frequency_cm-1": 103, "symmetry": "Eu (⊥ c)", "relative_intensity": 10, "raman_active": false, "kinetic_energy": "K 92%"}, {"frequency_cm-1": 115, "symmetry": "Eg", "relative_intensity": null, "raman_active": true, "kinetic_energy": "K 85%, As 15%"}, {"frequency_cm-1": 119, "symmetry": "A1g", "relative_intensity": null, "raman_active": true, "kinetic_energy": "K 100%"}, {"frequency_cm-1": 124, "symmetry": "Eu (⊥ c)", "relative_intensity": 54, "raman_active": false, "kinetic_energy": "K 57%, As 43%"}, {"frequency_cm-1": 128, "symmetry": "A2u (∥ c)", "relative_intensity": 24, "raman_active": false, "kinetic_energy": "K 82%, As 17%"}, {"frequency_cm-1": 137, "symmetry": "Eg", "relative_intensity": null, "raman_active": true, "kinetic_energy": "K 84%, As 16%"}, {"frequency_cm-1": 228, "symmetry": "A1g", "relative_intensity": null, "raman_active": true, "kinetic_energy": "As 99%", "motion": "stretches Be–As symmetrically"}, {"frequency_cm-1": 317, "symmetry": "Eu (⊥ c)", "relative_intensity": 19, "raman_active": false, "kinetic_energy": "Be 96%", "motion": "bends BeAs₂ groups"}, {"frequency_cm-1": 796, "symmetry": "A2u (∥ c)", "relative_intensity": 100, "raman_active": false, "kinetic_energy": "Be 94%", "motion": "stretches Be–As antisymmetrically"}]}, "ground_state": {"method": "r²SCAN+rVV10", "program": "dft", "energy_above_hull_meV_per_atom": 0, "magnetic_order": "none"}, "notes_on_the_results": {"notes": ["The Born charges, as means over directions and each element's atoms, are 0.97 for K, 0.18 for Be and −2.04 for As. A line's dipole needn't follow from the mean Born charges, since their principal values run from 0.68 to 1.29 for K, from −0.68 to 1.88 for Be and from −2.91 to −1.60 for As."]}, "run_times": {"this_property": ["r²SCAN+rVV10 finite-difference Γ-point phonons with their ground state (7 atoms, 108 k-points): 27 s on 16 vCPUs (AMD EPYC).", "r²SCAN DFPT permittivity and Born charges with their ground state (7 atoms, 108 k-points, further k-points of its own for the field's response): 14 s on 16 vCPUs (AMD EPYC).", "Together these used 11 vCPU-minutes."]}}